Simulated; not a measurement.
{"formula": "KCl", "space_group": "Fm-3m", "property": "the electronic and static permittivities, Born charges and optical vibrations at Γ", "method": {"name": "the dielectric response, starting from the crystal as relaxed in revPBE", "program": "our DFT code", "run_in": "revPBE", "as_run": ["Our DFT code calculated the response to a field and the vibrations at Γ by perturbation theory in revPBE, for the relaxed crystal."], "by_quantity": ["birefringence: revPBE, of the electrons alone, at long wavelengths; in size", "refractive index: revPBE, of the electrons alone, at long wavelengths"], "in_general": "Perturbation theory gives the electronic permittivity and, except in most magnets, the Born charges. Where it can't take the ground state's functional, another stands in. Harmonic vibrations give the ions' part. Against measurements, r²SCAN's electronic permittivity was typically 5% off (HSE06's 2%), at worst 31% high or 66% low, and the top frequency 3%. Across 120 crystals, r²SCAN's static permittivity was typically 4% off below 20, and 21% above. Our DFT code gives the electrons' response and force constants. A repeat uses VASP. Our own scripts take slopes where runs give only forces or Berry phases, impose symmetry and sum rules, find the modes, and apply Gonze and Lee's formulas."}, "notes": ["Our DFT code calculated the response to a field and the vibrations at Γ by perturbation theory in revPBE, for the relaxed crystal."], "values": {"electronic_permittivity": 2.17, "static_permittivity": 6.5, "refractive_index": 1.473, "birefringence": 0, "lowest_optical_vibration_at_Γ_in_cm⁻¹": 106, "highest_vibration_at_Γ_without_the_longitudinal_shift_in_cm⁻¹": 106, "highest_vibration_at_Γ_with_the_longitudinal_shift_in_cm⁻¹": 184}, "structure": {"cell": {"a": 6.552}, "sites": [["K", "4a", 0, 0, 0], ["Cl", "4b", 0.5, 0.5, 0.5]], "relaxed_in": "revPBE", "starting_structure": "a measured one from the Crystallography Open Database"}, "notes_on_the_results": {"notes": ["Electronic permittivity ε∞, with the ions held: 2.17. Well below the gap and above the vibrations, the mean gives a refractive index of 1.473.", "Born charges in e, as means over directions: K +1.14, Cl −1.14.", "Static permittivity, with the ions free and the cell held: 6.55. The ions' part comes from the vibration at 106 cm⁻¹, whose kinetic energy is 52% Cl and 48% K.", "Optical vibrations at Γ, without the longitudinal shift, in cm⁻¹: 106* (×3). Those marked * are infrared-active. With the field that a long polar wave brings, the highest frequency in any direction is 184 cm⁻¹."]}, "run_times": {"this_calculation": ["Our DFT code, revPBE DFPT Γ-point phonons, permittivity and Born charges with their ground state (2 atoms, 5×5×5 k-mesh): 5 s on 4 vCPUs (Intel Xeon)."]}}